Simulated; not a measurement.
{"formula": "Cu4HfS4", "space_group": "I-42m", "property": "lattice thermal conductivity", "of": {"temperature_K": 600}, "method": {"name": "the phonons' Boltzmann equation with three-phonon, four-phonon and isotope scattering, and wave-like tunnelling between branches, on forces from r²SCAN", "program": "The DFT code, phono3py 4.13 and FourPhonon 1.3, with our own scripts for the force constants", "known_error": "In our tests near 300 K, some in PBEsol, crystals that were too anharmonic for this method or had imaginary modes came out at 0.3 to 4 times the measured value."}, "notes": ["The crystal is taken as perfectly ordered, and any mixing of its elements on one kind of site, as in a solid solution, would usually lower the conductivity, and greatly if their masses differ widely.", "An element's sites are numbered in the order in which the structure lists them.", "Wavevectors q are in the reciprocal axes of the conventional cell.", "The values leave out spin–orbit coupling.", "The remaining notes are on the crystal's structure and ground state.", "r²SCAN puts Cu's and Ag's filled d levels too high, so such a compound's gap is typically 0.6 to 1.1 eV too narrow, and can close."], "caution": "Some of these results are doubtful; see the notes after them.", "structure": {"cell": {"a": 5.525, "c": 10.73}, "sites": [["Cu", "4c", 0, 0.5, 0], ["Cu", "4e", 0, 0, 0.2596], ["Hf", "2a", 0, 0, 0], ["S", "8i", 0.2501, 0.2501, 0.3724]], "relaxed_in": "r²SCAN", "starting_structure": "a calculated one from the Alexandria database"}, "values": {"conductivity_W_per_m_K": null}, "ground_state": {"method": "r²SCAN", "program": "dft", "energy_above_hull_meV_per_atom": 57, "magnetic_order": "none"}, "notes_on_the_results": {"notes": ["The conductivity isn't settled, since at 600 K the calculated widths of its phonons are on average 15.7% of their frequencies, counting none as over 100%, and we trust this perturbation theory only up to 8%. Without four-phonon scattering, whose calculated rates are unsure once they are so high, the mean width would be 9.2%. The fitted force constants give no imaginary phonon.", "The solution itself came to 0.69 W/(m K), as a mean over directions. That and the figures below may be far off, and count as no values. In our tests, crystals that were too anharmonic mostly came out at 0.4 to 0.9 times their measured conductivities, but CuI at 4 times. The force constants were fitted to the forces in 132 randomly displaced supercells, with Born charges found by perturbation theory with r²SCAN.", "By direction, the solution came to 0.74 W/(m K) in the plane of a and b, and 0.59 along c.", "The heat capacity is 2.23 MJ/(m³ K). In displacements as large as classical thermal motion's, the cubic forces are 28% of the harmonic ones. The strongest bonds set that figure, which says little of a loosely held atom. Over all the modes, most of which carry little heat, the phonons' widths are on average 15.7% of their frequencies, and would be 9.2% without four-phonon scattering. Four-phonon collisions make 24% of the scattering of those that carry the heat.", "Half of the heat is carried by phonons below 31 cm⁻¹, and nine tenths below 75, in a spectrum that reaches 423 and whose widest gap runs from 245 to 403. Half is carried by free paths of over 19 nm, in modes that hold 0.22% of the heat capacity. Half is carried by phonons that are faster than 2.3 km/s, and half by those that live longer than 4.6 ps. These medians follow whichever modes still carry the heat, so more scattering can raise them.", "By frequency, in steps of 20 cm⁻¹ from zero, the shares of the heat are 18, 46, 21, 5, 1, 2 and 1%, with 5% above 140. By branch, counted from the lowest at each wavevector, the first 6 carry 30, 30, 27, 1, 2 and 3%, and the other 21 together 8%.", "These are the 8 modes with the largest shares of the heat on this mesh of 1,210 wavevectors, each with its number of equivalent wavevectors, its frequency, speed and lifetime, and their joint share: branch 3 at q = (1/11, 0, 0), ×4, 26 cm⁻¹, 4.6 km/s, 16 ps, 9.6%; branch 1 at q = (1/11, 0, 0), ×4, 14 cm⁻¹, 2.4 km/s, 28 ps, 4.7%; branch 3 at q = (1/11, 0, 1/5), ×8, 38 cm⁻¹, 4.3 km/s, 4.8 ps, 4.6%; branch 1 at q = (1/11, 0, 1/5), ×8, 18 cm⁻¹, 2.1 km/s, 17 ps, 4.1%; branch 3 at q = (0, 0, 1/5), ×2, 27 cm⁻¹, 4.2 km/s, 13 ps, 4.0%; branch 2 at q = (1/11, 1/11, 0), ×4, 20 cm⁻¹, 2.5 km/s, 24 ps, 3.7%; branch 2 at q = (1/11, 0, 1/5), ×8, 22 cm⁻¹, 2.6 km/s, 10 ps, 3.6%; branch 2 at q = (1/11, 0, 0), ×4, 16 cm⁻¹, 2.8 km/s, 14 ps, 3.1%. The modes nearest Γ also stand for the longer waves that the mesh misses, so their shares, and those of the lowest frequencies, depend on the mesh. The four-phonon rates are sampled at random, so the lifetime and share of a mode that is scattered mostly that way can be far off.", "It would be 29% higher without four-phonon scattering, the same with one isotope of each element, and the same by relaxation times. Tunnelling between modes gives 26% of it, or 0.18 W/(m K), which is left out of the shares of the heat above. Our own correction for the longest sound waves, which phono3py's mesh samples poorly, gives 14% of the conductivity. In grains of 100 nm, whose walls scatter every phonon, it is 0.58 W/(m K), or 84% as much. That includes 0.18 W/(m K) of tunnelling, which was calculated again with the walls' scattering added to the modes' widths. Of the heat in those grains, tunnelling aside, half is carried below 37 cm⁻¹ and nine tenths below 97, and the lowest three branches carry 83%. With tunnelling, the conductivity within such a grain is 0.63 W/(m K) along a, 0.63 along b and 0.49 along c. Tunnelling isn't calculated again for the mean values without four-phonon scattering and with one isotope of each element, but is held at 0.18 W/(m K).", "By the fitted force constants, the lowest optical mode at Γ is 64 cm⁻¹, moving the atoms mostly perpendicular to c, with 92% of its kinetic energy on Cu (60% on Cu2 and 32% on Cu1); and the lowest mode of the waves that double the cell, at q = (1/2, 1/2, 0), is 45 cm⁻¹, moving the atoms mostly perpendicular to c, with 79% of its kinetic energy on Cu (79% on Cu1) and 21% on S. A mode can be low because its atoms are heavy, so these shares needn't show which atom is held most loosely.", "At 600 K its phonons are strongly damped. Heat then also shifts their frequencies, which is left out, and can change the value by a third or more.", "A separate calculation of its harmonic spectrum, by frozen waves, found no imaginary mode at its own wavevectors."]}, "run_times": {"this_property": ["Drawing of randomly displaced supercells: 2 s on 4 vCPUs (AMD EPYC).", "r²SCAN single point, 102 runs: from 6 s (36 atoms, 12 k-points) to 25 s (45 atoms, 24 k-points) on 16 vCPUs, summing to 21 min.", "r²SCAN single point, 34 runs: from 12 s (27 atoms, 12 k-points) to 32 s (27 atoms, 18 k-points) on 4 vCPUs (AMD EPYC), summing to 14 min.", "r²SCAN DFPT permittivity and Born charges with their ground state (9 atoms, 5×5×5 k-mesh, further k-points of its own for the field's response): 16 s on 16 vCPUs (AMD EPYC).", "phono3py and FourPhonon, phonon Boltzmann transport with three-phonon scattering and randomly sampled four-phonon processes, after a fit of force constants to given forces (9 atoms, 1,210 three-phonon q-points): 3.8 min on 16 vCPUs (AMD EPYC).", "Together these used 7.5 vCPU-hours."]}}